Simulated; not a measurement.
{"formula": "Ti2Ni", "space_group": "Fd-3m", "property": "surface energy and work function", "of": {"face": "(1 1 0)", "terminations": ["Ti3Ni2, with Ti2Ni at 1.47 Å beneath it as cut", "Ti2Ni, with Ti at 0.51 Å beneath it as cut"]}, "method": {"name": "r²SCAN on a slab", "program": "dft", "known_error": "In our r²SCAN tests on four faces of Fe and Ni, work functions were 0.25 to 1.0 eV too low, and Fe's mean surface energy matched measurement; other magnets' are untested."}, "notes": ["The slab was started in the crystal's magnetic order, and no other was tried at the face.", "The surface stress is rough: in our test on one face of a metal, it went from 0.8 to 1.9 N/m with the mesh and the thickness.", "The cut breaks 29.1 Ti–Ti (2.90 to 2.99 Å), 22.4 Ti–Ni (2.49 to 2.89 Å) and 6.7 Ni–Ni (2.91 Å) bonds per nm², for the two new faces together.", "The slab's two sides differ, so its energy and stress are their means, and any pair of numbers is in the order of the terminations.", "The slab is bare and stoichiometric. A learned potential (PET-OMat) chose its cut and starting positions, from which r²SCAN relaxed it, with its middle held. A reconstruction may have been missed, and no other thickness was tried."], "caution": "The crystal's structure or ground state is in some doubt; see the notes after the results.", "structure": {"origin_choice": 2, "cell": {"a": 11.24}, "sites": [["Ti", "16c", 0, 0, 0], ["Ti", "48f", 0.4385, 0.125, 0.125], ["Ni", "32e", 0.2165, 0.2165, 0.2165]], "relaxed_in": "r²SCAN", "starting_structure": "a measured one from the Crystallography Open Database", "slab": {"atoms": 72, "thickness_A": 11.9, "surface_cell": {"a": 7.95, "b": 11.24, "gamma": 90.0}}}, "values": {"mean_surface_energy_J_per_m2": 2.18, "work_function_eV": [3.66, 3.86], "mean_tensile_surface_stress_averaged_over_directions_N_per_m": 1.4, "outer_atoms_move_out_from_slab_middle_A": [{"Ti": {"least": -0.07, "greatest": 0.06}, "Ni": -0.23}, {"Ti": -0.18, "Ni": -0.24}]}, "ground_state": {"method": "r²SCAN", "program": "dft", "energy_above_hull_meV_per_atom": 0, "magnetic_order": "ferromagnetic", "kind_of_order_is_decided_in_this_method": false}, "notes_on_the_results": {"notes": ["Another cut of this face gives 2.26 J/m², as the mean of its two sides.", "The remaining notes are on the crystal's structure and ground state.", "The magnetic order is undecided, since the lowest states are too close to rank with confidence. DFT often gives a metal weak moments that the real one lacks, so this one's may not be real."]}, "run_times": {"this_property": ["The learned potential PET-OMat, first guess at the structure, which DFT may not use (24 atoms): 8 s on 4 vCPUs (AMD EPYC).", "The learned potential PET-OMat, screening and relaxations of candidate slabs, 3 runs (at most 96 atoms): from 79 s (1 face) to 2.7 min (5 faces) on 16 vCPUs, summing to 5.6 min.", "r²SCAN relaxation in a fixed cell, 7 runs (spin-polarised, cell with vacuum): from 12 min (48 atoms, 25 k-points, 6 steps) to 5.0 h (96 atoms, 15 k-points, 8 steps) on 16 vCPUs, summing to 17 h.", "r²SCAN relaxation in a fixed cell (48 atoms, 25 k-points, spin-polarised, cell with vacuum, 7 steps): 34 min on 32 vCPUs (Intel Xeon).", "r²SCAN single point, 10 runs (spin-polarised): from 4.5 min (24 atoms, 490 k-points) to 2.2 h (24 atoms, 595 k-points) on 16 vCPUs, summing to 5.4 h.", "r²SCAN single point, 8 runs (spin-polarised): from 8.5 min (24 atoms, 595 k-points) to 2.6 h (48 atoms, 280 k-points) on 32 vCPUs, summing to 6.9 h.", "Together these used 605 vCPU-hours.", "These runs were for 8 cuts of its faces together."]}}